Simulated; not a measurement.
{"formula": "Na3Sr2RuO6", "space_group": "C2/m", "property": "band gap", "method": {"name": "HSE06, without phonons or spin–orbit coupling", "program": "dft", "known_error": "In our one test on a magnet of a 4d or 5d metal HSE06's gap was about 2 eV wider than the measured one, and in 44 magnetic insulators of 3d metals it missed by 0.7 eV on average."}, "notes": ["Whether the gap is direct is judged in the zone of the magnetic cell, which is twice as large as the crystal's primitive cell and folds its bands.", "Excitations within a partly filled d shell can absorb light far below this gap.", "The remaining notes are on the crystal's structure and ground state.", "r²SCAN can choose the wrong magnetic order, or give one to a crystal that really has none."], "caution": "The crystal's structure or ground state is in some doubt; see the notes after the results.", "structure": {"cell": {"a": 5.914, "b": 10.413, "c": 5.783, "beta": 109.42}, "sites": [["Na", "2a", 0, 0, 0], ["Na", "4g", 0, 0.3568, 0], ["Sr", "4h", 0, 0.1687, 0.5], ["Ru", "2d", 0, 0.5, 0.5], ["O", "4i", 0.2867, 0, 0.7038], ["O", "8j", 0.2055, 0.3642, 0.7167]], "relaxed_in": "r²SCAN", "starting_structure": "a calculated one, made by putting other elements into a structure from the Materials Project or the Crystallography Open Database and relaxing it with the learned potential PET-OMat"}, "values": {"band_gap_eV": 3.05, "gap_type": "indirect, but nearly direct", "least_direct_gap_eV": 3.07}, "ground_state": {"method": "r²SCAN", "program": "dft", "energy_above_hull_meV_per_atom": 37, "band_gap_eV": 1.7, "magnetic_order": "antiferromagnetic"}, "notes_on_the_results": {"notes": ["The remaining notes are on the crystal's structure and ground state.", "The ground state leaves out spin–orbit coupling, which is strong on Ru, and can change or remove the moments, and with them the order and any gap."]}, "run_times": {"this_property": ["HSE06 single point with band energies (24 atoms, 24 k-points, bands at 6 k-points, spin-polarised): 39 s on 16 vCPUs (AMD EPYC 9R45)."]}}